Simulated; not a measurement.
{"material": "amorphous SiO₂/largely crystalline HfO₂ with an oxide layer of Hg", "family": "dipole layers between amorphous silica and largely crystalline hafnia", "design": {"dopant": "Hg", "codopant": null, "share": 50}, "added_cations_1e14_per_cm2": {"Hg": 7.26}, "method": "Learned potentials made this structure. NEP89 quenched the two films, and PET-MAD relaxed them, and then, with every mass set to 25 u, melted the middle of the stack at 5000 K, held it at 3200 K for 4.5 ps, cooled it to 1400 K in 9 ps and then to 100 K, and relaxed it. r²SCAN at 500 eV (PAW, Γ point, dipole correction) then relaxed it for up to 12 steps, towards 0.12 eV/Å. Atoms tagged 0 stayed where the potentials put them, and those tagged 2 moved as one body. The undoped stacks' and crystalline oxides' values were calculated beforehand in the DFT code, with the same PAW files. A threshold shift is the vacuum step of a blank, which is the same stack with a layer of HfO₂, less this stack's.", "check_against_measurements": "This method missed its check: for six elements, differences between mean shifts were 0.32 V off, where 0.25 was allowed and predicting no change gives 0.44. That supports a large change's direction, and not its size. The other quantities are unchecked. No measured shift was compared for Hg.", "limits": "There is no silicon channel, gate metal or fixed charge, and the layer was put at the interface by hand. The potentials have no explicit long-range electrostatics. PET-MAD's energies favour large dipoles more than r²SCAN's do, so it probably exaggerates differences between layers. The slab's free faces can set its gap. The melt's height is fixed by an assumed volume for each oxide, which the added thickness mostly repeats.", "note": "This is one small glass. Its step scatters from glass to glass by 0.6 to 1.2 V, depending on the layer, so only the mean of many is a prediction. A state's shares are as the DFT code divides it among the atoms, and another division would give other shares.", "zero_of_the_shifts": "The blank only adds HfO₂ to HfO₂, which should shift nothing, yet its vacuum step lies 0.26 ± 0.05 V from that of the stack with no layer, for an unknown cause. So the zero of these shifts is unsure by about that much, and those from the blank were mostly more negative than the measured ones.", "r2SCAN": {"vacuum_step_hafnia_less_silica_eV": -2.562, "slab_gap_eV": 0.628, "highest_filled_state_shares": {"O": 0.8, "Si": 0.04, "Hf": 0.0, "Hg": 0.15}, "lowest_empty_state_shares": {"O": 0.52, "Si": 0.0, "Hf": 0.03, "Hg": 0.44}, "threshold_shift_V": 1.272, "largest_force_left_eV_per_angstrom": 0.1, "dopants": {"Hg": {"effective_coordination_number": 2.96, "oxygen_bond_angstrom": 2.167, "share_of_its_oxygens_on_Si": 0.11, "share_of_its_oxygens_on_Hf": 0.79}}, "Si_O_Si_bridges": 46, "oxygens_on_one_Si": 4, "O_O_bonds": 0}, "structure_from_the_learned_potentials": {"cell_angstrom": [10.5, 10.5, 29.0], "elements": "O Si O Si O O O Si Si Si Si O O O O O O O Si O O O O O O O O Si Si O O O Si Si Si Si O O O O O Si O Si Si O O Si O O O Si Si Si O O Si O O O O O O O O O O Si Si O O Si O O O Hf Hf O O O O Hf Hf O O Hf O O O Hf Hf O Hf O O O O O O Hf Hf Hf O Hf Hf O O O O O O O O O Hf Hf Hf O O O O Hf Hf O O O Hf O O Hf O Hf Hf O Hf O O O O Hf O O O O Hg Hg O O O Hg O Hg O Hg Hg Hg O Hg O O", "tags": "0001110010001000011100110010001011000011000011100001111111001111101111101221112211222212211111211122221112111111111222212222221111212121221222221111111111111111", "positions_angstrom": [[5.39, 8.342, 5.707], [2.246, 3.444, 5.791], [2.34, 6.485, 7.775], [2.336, 8.937, 11.424], [9.075, 5.372, 10.49], [6.034, 9.624, 12.437], [1.194, 2.421, 5.073], [0.856, 8.887, 6.289], [7.669, 4.764, 9.921], [4.861, 2.137, 6.405], [2.404, 6.354, 6.146], [0.125, 1.775, 7.398], [9.754, 9.262, 10.124], [1.341, 10.381, 5.852], [5.27, 7.155, 8.022], [6.27, 3.005, 6.417], [5.158, 4.375, 8.266], [3.178, 3.836, 9.838], [1.574, 1.271, 11.015], [2.471, 3.944, 16.596], [3.773, 2.955, 5.498], [7.704, 4.504, 8.301], [0.119, 0.816, 11.575], [3.401, 4.649, 12.425], [3.962, 6.274, 5.777], [1.108, 8.76, 7.887], [2.35, 8.039, 10.076], [6.443, 4.4, 7.27], [5.823, 9.786, 6.32], [7.312, 9.922, 5.732], [7.479, 10.466, 10.286], [1.628, 7.661, 5.551], [4.459, 4.084, 13.507], [6.408, 2.731, 11.485], [0.986, 2.712, 8.378], [5.941, 8.342, 8.878], [6.418, 5.698, 6.278], [5.719, 9.681, 7.949], [2.572, 0.012, 11.109], [8.715, 9.814, 12.507], [4.353, 1.982, 7.956], [0.433, 1.247, 5.895], [5.031, 0.62, 5.847], [8.786, 10.09, 6.284], [10.096, 9.78, 11.625], [5.234, 8.422, 10.315], [3.568, 8.494, 12.354], [1.553, 7.498, 8.788], [9.752, 8.802, 6.021], [9.444, 0.815, 5.432], [1.853, 4.984, 5.456], [2.467, 4.019, 11.291], [0.069, 5.212, 9.976], [5.157, 8.332, 11.943], [0.843, 8.856, 12.147], [2.038, 2.558, 11.856], [7.297, 10.447, 11.905], [5.248, 2.456, 10.378], [0.121, 3.906, 9.025], [8.699, 10.322, 7.9], [7.565, 8.2, 9.008], [6.494, 5.654, 10.467], [5.826, 3.687, 12.69], [0.301, 6.622, 9.249], [1.543, 1.685, 9.469], [2.088, 3.343, 7.39], [1.191, 4.999, 11.132], [8.4, 9.565, 9.282], [4.476, 3.158, 9.109], [7.66, 3.294, 10.668], [6.998, 1.472, 12.342], [5.295, 6.881, 6.42], [6.674, 2.299, 18.671], [7.728, 0.618, 23.923], [7.4, 9.368, 22.109], [4.952, 5.891, 19.877], [4.089, 2.343, 16.239], [9.084, 7.631, 19.059], [10.169, 0.623, 23.872], [4.872, 9.375, 21.913], [5.653, 7.088, 12.774], [1.983, 3.863, 18.593], [1.038, 4.118, 22.398], [2.477, 4.117, 23.925], [4.919, 7.623, 23.871], [8.874, 5.868, 23.498], [5.226, 3.884, 16.96], [7.728, 4.118, 23.927], [2.151, 2.368, 22.11], [7.342, 0.716, 17.417], [5.141, 6.031, 16.296], [6.208, 9.687, 18.246], [7.172, 4.109, 17.777], [5.564, 0.635, 20.352], [2.478, 0.617, 23.924], [0.845, 2.247, 18.183], [7.299, 5.414, 16.121], [0.995, 0.338, 20.169], [7.4, 2.37, 22.111], [3.623, 5.868, 23.499], [3.624, 9.367, 23.498], [6.288, 4.12, 22.4], [0.841, 7.659, 20.24], [10.117, 5.903, 19.741], [10.063, 9.415, 19.724], [2.15, 9.368, 22.11], [3.451, 2.06, 18.507], [6.038, 5.922, 18.215], [6.127, 7.628, 20.318], [0.766, 4.202, 20.256], [1.117, 5.859, 18.329], [6.127, 4.178, 20.299], [0.397, 7.13, 14.96], [8.795, 4.557, 13.265], [5.013, 2.516, 19.795], [1.037, 0.618, 22.399], [8.874, 2.369, 23.5], [10.169, 4.124, 23.869], [10.123, 2.376, 21.914], [3.64, 4.32, 19.644], [7.729, 7.618, 23.924], [1.038, 7.619, 22.396], [8.874, 9.368, 23.499], [2.478, 7.617, 23.922], [10.122, 9.378, 21.913], [10.122, 5.877, 21.913], [5.008, 9.26, 19.79], [8.076, 2.599, 16.621], [8.772, 0.306, 19.07], [2.227, 7.696, 18.537], [2.15, 5.867, 22.11], [1.946, 0.554, 18.238], [6.288, 7.618, 22.398], [3.308, 9.577, 18.742], [6.287, 0.618, 22.398], [8.542, 10.138, 16.267], [7.401, 5.868, 22.112], [10.169, 7.624, 23.869], [3.405, 6.857, 17.1], [3.623, 2.368, 23.5], [4.873, 2.374, 21.916], [4.918, 4.122, 23.871], [4.919, 0.62, 23.87], [4.872, 5.877, 21.915], [7.463, 7.849, 17.655], [9.908, 8.798, 15.748], [2.904, 0.529, 16.379], [3.612, 7.396, 19.887], [5.832, 7.919, 16.02], [9.507, 2.351, 19.686], [5.673, 1.132, 16.303], [7.255, 5.866, 12.617], [4.662, 5.284, 14.562], [8.282, 3.188, 14.68], [4.466, 9.51, 16.118], [8.963, 6.128, 14.983], [8.781, 4.626, 18.935], [1.608, 5.58, 15.691], [0.822, 9.255, 18.03], [3.986, 2.781, 14.336]]}, "structure_after_r2SCAN": {"cell_angstrom": [10.5, 10.5, 29.0], "elements": "O Si O Si O O O Si Si Si Si O O O O O O O Si O O O O O O O O Si Si O O O Si Si Si Si O O O O O Si O Si Si O O Si O O O Si Si Si O O Si O O O O O O O O O O Si Si O O Si O O O Hf Hf O O O O Hf Hf O O Hf O O O Hf Hf O Hf O O O O O O Hf Hf Hf O Hf Hf O O O O O O O O O Hf Hf Hf O O O O Hf Hf O O O Hf O O Hf O Hf Hf O Hf O O O O Hf O O O O Hg Hg O O O Hg O Hg O Hg Hg Hg O Hg O O", "tags": "0001110010001000011100110010001011000011000011100001111111001111101111101221112211222212211111211122221112111111111222212222221111212121221222221111111111111111", "positions_angstrom": [[5.39, 8.342, 5.707], [2.246, 3.444, 5.791], [2.34, 6.485, 7.775], [2.353, 8.937, 11.419], [9.093, 5.365, 10.499], [6.058, 9.622, 12.449], [1.194, 2.421, 5.073], [0.856, 8.887, 6.289], [7.692, 4.755, 9.92], [4.861, 2.137, 6.405], [2.404, 6.354, 6.146], [0.125, 1.775, 7.398], [9.76, 9.25, 10.12], [1.341, 10.381, 5.852], [5.27, 7.155, 8.022], [6.27, 3.005, 6.417], [5.158, 4.375, 8.266], [3.196, 3.832, 9.847], [1.596, 1.274, 11.009], [2.712, 4.069, 16.571], [3.773, 2.955, 5.498], [7.704, 4.504, 8.301], [0.14, 0.812, 11.559], [3.429, 4.637, 12.444], [3.962, 6.274, 5.777], [1.108, 8.76, 7.887], [2.358, 8.039, 10.076], [6.443, 4.4, 7.27], [5.823, 9.786, 6.32], [7.312, 9.922, 5.732], [7.495, 10.464, 10.29], [1.628, 7.661, 5.551], [4.546, 4.101, 13.475], [6.45, 2.741, 11.464], [0.986, 2.712, 8.378], [5.941, 8.342, 8.878], [6.418, 5.698, 6.278], [5.719, 9.681, 7.949], [2.594, 0.013, 11.115], [8.736, 9.82, 12.503], [4.353, 1.982, 7.956], [0.433, 1.247, 5.895], [5.031, 0.62, 5.847], [8.786, 10.09, 6.284], [10.112, 9.78, 11.609], [5.248, 8.424, 10.322], [3.59, 8.492, 12.352], [1.553, 7.498, 8.788], [9.752, 8.802, 6.021], [9.444, 0.815, 5.432], [1.853, 4.984, 5.456], [2.494, 4.014, 11.297], [0.087, 5.204, 9.984], [5.178, 8.336, 11.939], [0.86, 8.863, 12.148], [2.061, 2.551, 11.868], [7.316, 10.451, 11.904], [5.267, 2.47, 10.384], [0.121, 3.906, 9.025], [8.699, 10.322, 7.9], [7.564, 8.197, 9.014], [6.52, 5.624, 10.505], [5.912, 3.728, 12.668], [0.312, 6.621, 9.27], [1.562, 1.695, 9.47], [2.088, 3.343, 7.39], [1.211, 4.986, 11.14], [8.406, 9.56, 9.276], [4.488, 3.155, 9.106], [7.708, 3.269, 10.639], [7.005, 1.474, 12.334], [5.295, 6.881, 6.42], [6.944, 2.366, 18.64], [7.97, 0.721, 23.88], [7.642, 9.471, 22.067], [5.218, 5.983, 19.829], [4.336, 2.393, 16.207], [9.332, 7.733, 19.016], [10.411, 0.726, 23.83], [5.113, 9.477, 21.871], [5.682, 7.094, 12.784], [2.243, 3.959, 18.556], [1.279, 4.221, 22.356], [2.719, 4.22, 23.882], [5.16, 7.726, 23.829], [9.116, 5.971, 23.456], [5.46, 3.942, 16.963], [7.97, 4.221, 23.885], [2.392, 2.471, 22.068], [7.62, 0.812, 17.352], [5.335, 6.057, 16.246], [6.47, 9.79, 18.197], [7.424, 4.177, 17.745], [5.807, 0.732, 20.311], [2.72, 0.72, 23.882], [1.099, 2.34, 18.151], [7.469, 5.398, 16.009], [1.252, 0.425, 20.127], [7.642, 2.472, 22.069], [3.864, 5.97, 23.457], [3.865, 9.469, 23.456], [6.529, 4.222, 22.357], [1.095, 7.755, 20.2], [10.372, 6.002, 19.693], [10.325, 9.512, 19.677], [2.392, 9.471, 22.068], [3.694, 2.155, 18.467], [6.301, 5.991, 18.158], [6.388, 7.724, 20.271], [1.022, 4.311, 20.216], [1.362, 5.954, 18.287], [6.39, 4.268, 20.249], [0.542, 7.16, 14.887], [8.917, 4.636, 13.2], [5.27, 2.608, 19.744], [1.279, 0.721, 22.357], [9.116, 2.472, 23.458], [10.411, 4.226, 23.826], [10.365, 2.478, 21.872], [3.906, 4.418, 19.6], [7.97, 7.721, 23.882], [1.28, 7.721, 22.354], [9.115, 9.471, 23.456], [2.72, 7.72, 23.88], [10.364, 9.48, 21.87], [10.363, 5.98, 21.871], [5.272, 9.359, 19.74], [8.352, 2.685, 16.589], [9.044, 0.404, 19.011], [2.487, 7.795, 18.504], [2.392, 5.97, 22.068], [2.198, 0.637, 18.185], [6.529, 7.721, 22.356], [3.553, 9.675, 18.736], [6.529, 0.72, 22.356], [8.838, 10.264, 16.19], [7.642, 5.97, 22.07], [10.411, 7.726, 23.827], [3.641, 6.935, 17.066], [3.865, 2.47, 23.458], [5.114, 2.477, 21.874], [5.16, 4.225, 23.829], [5.161, 0.723, 23.828], [5.113, 5.98, 21.872], [7.722, 7.918, 17.631], [10.127, 8.87, 15.666], [3.195, 0.575, 16.363], [3.877, 7.482, 19.835], [6.139, 7.938, 16.035], [9.763, 2.453, 19.615], [5.943, 1.221, 16.245], [7.339, 5.938, 12.627], [4.754, 5.285, 14.557], [8.491, 3.284, 14.637], [4.796, 9.573, 16.078], [9.122, 6.202, 14.984], [9.049, 4.725, 18.863], [1.785, 5.666, 15.671], [1.072, 9.345, 17.975], [4.129, 2.779, 14.314]]}, "run_times": ["melt and quench of 2 cells with the learned potential PET-MAD, 64 runs (160 atoms): 2,447 to 7,797 s each on 4 vCPUs (AMD EPYC, Intel Xeon).", "r²SCAN relaxation, 121 runs (160 atoms): 114 to 1,939 s each on 16 vCPUs (AMD EPYC, Intel Xeon).", "HSE06 single point, 3 runs (160 atoms): 553 to 1,151 s each on 16 vCPUs (AMD EPYC, Intel Xeon)."]}